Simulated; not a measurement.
{"material": "amorphous Zr₂Al₂O₇", "defect": "Ce in place of Zr", "method": "These results are calculated by density functional theory, in the hybrid HSE06 unless a key names another functional. The film is modelled by 6 periodic cells, with no surface, which were chosen from 8 for a low energy and a wide gap. First the learned potential PET-MAD-S 1.6 quenched them from the melt at about 60 K/ps, with springs to keep hot anions from pairing. r²SCAN then aged each by keeping whichever of over 100 local disturbances lowered it, and r²SCAN+rVV10 relaxed it to zero stress. Plain r²SCAN then relaxed its atoms once more. Each site is a random Zr atom of a cell. The film only relaxes about the defect, and isn't melted or annealed with it, so an impurity that was there during growth may be bonded otherwise. Our plane-wave PAW DFT code relaxed each charge at fixed volume and spin, first in r²SCAN (500 eV) from distorted starts and from the neighbouring charges' structures, and then in HSE06 (450 eV) from the best of those, at Γ. Spin–orbit coupling and zero-point motion are left out. Charged cells have Kumagai and Oba's correction, and vertical levels that of Gake et al., both in our own code, with the film's dielectric constants from perturbation theory in r²SCAN, at Γ in one to three of its cells.", "known_error": "In our tests, mostly on vacancies, H and main-group guests in oxides and nitrides, a site's thermodynamic level in HSE06 moved by 0.05 eV in VASP at the same structures (root mean square), by 0.2 in a cell four times as large, and by 0.2 with 60% more starts, which moved a mean of six sites by 0.1. Most hardly moved, and a few by 1 eV or more. Those starts moved HSE06's vertical levels by 0.4 eV, and formation energies in both HSE06 and r²SCAN by 0.2, apart from two sites in Si₃N₄. Where we compared them, HSE06's gaps of such cells lay from about 1.5 eV under measured ones (SiO₂ and AlN) to about 1 over (Nb₂O₅), so whether a level near an edge is in a real film's gap isn't settled.", "check_against_measurements": "In HSE06, eleven vertical levels in amorphous oxides were 0.9 eV from measured absorption, photoemission and detrapping energies (root mean square), which misses our bar of 0.6, though an absorption also has the attraction that these leave out. The error in a change was 1.2 eV, against 2.1 for predicting none. HSE06's thermodynamic levels in two silicate glasses failed against redox potentials in melts: under 80% of pairs were in order, and changes were worse than predicting none. A melt compensates each charge and these cells don't, and the errors follow the defect's charge, by about 1 eV for each unit.", "definitions": "A level is the Fermi level at which two relaxed charges are equal in energy, whatever barrier lies between them. A vertical level keeps the atoms of its first charge, and has no attraction between electron and hole. Each method's edges are its own highest filled and lowest empty levels of the same cell with nothing added. They can be tail states, and they and the film's own traps can lie on the miscoordinated atoms that a fast quench leaves. U is the level at which a charge gains an electron less that at which it loses one. It is given only at sites where every carrier is on or beside the defect, and the spin on the Ce changes in both steps with no bond between anions made or broken, so its mean needn't be the difference of the mean levels. A carrier counts as spread if under about half of it lies in a sphere of 15 atoms' volume. So small a cell can't hold a shallow, hydrogen-like state. A state with no unpaired electron is spin-restricted. Each method has its own state of each charge, which is the lowest that it found, except that one with a spread carrier has to be 0.7 eV lower to count, and one with a carrier trapped elsewhere 0.5 eV. Charges that weren't tried can be lower, as the film itself can trap further carriers. A bond is any contact within 0.45 Å of the covalent radii's sum that no third atom bridges at over 80°. Formation energies have the Fermi level at the method's own valence edge, and exchange atoms with fcc Ce and ω-Zr. They leave out what the glass itself gained, where undoing the defect shows a gain. If the Ce held all the change, its formal valence would be the charge plus 4. An atom's spin or share is that in its Voronoi cell.", "charges_tried": ["+1", "0", "−1"], "site": "1 of 6", "place_angstrom": [8.96, 6.59, 9.25], "bonds_of_the_Zr_that_was_there_in_r2scan": "O at 2.00, O at 2.09, O at 2.10, O at 2.11, O at 2.12, O at 2.15 Å", "the_host_cells_atoms_by_number_of_bonds_in_r2scan": {"Al": {"4": 6, "5": 12, "6": 2}, "O": {"3": 49, "4": 20, "5": 1}, "Zr": {"5": 1, "6": 5, "7": 11, "8": 3}}, "structure_before_relaxing_made_from_the_r2scan_host": {"lattice_angstrom": [[10.687, 0.014, -0.02], [0.013, 10.925, -0.003], [-0.019, -0.003, 10.468]], "positions_angstrom": {"Al1": [6.76, 8.61, 7.38], "Al2": [6.93, 5.65, 7.02], "Al3": [1.57, 10.05, 5.78], "Al4": [-0.47, 3.11, 3.59], "Al5": [4.49, 10.68, 9.73], "Al6": [6.2, 10.56, 2.06], "Al7": [4.22, 9.47, 6.69], "Al8": [9.28, 9.75, 7.52], "Al9": [1.66, 5.19, 5.63], "Al10": [7.29, 9.53, 4.71], "Al11": [7.59, 9.87, 10.31], "Al12": [4.49, 6.7, 8.56], "Al13": [7.41, 6.09, 4.16], "Al14": [9.52, 4.32, 1.08], "Al15": [3.92, 2.64, 0.07], "Al16": [1.07, 5.98, 2.55], "Al17": [9.47, 0.79, 5.26], "Al18": [6.32, 3.26, 4.87], "Al19": [4.49, 6.58, 5.16], "Al20": [0.92, 8.93, 2.6], "O21": [3.4, 10.61, 5.44], "O22": [5.0, 8.1, 7.64], "O23": [8.96, 2.8, 2.08], "O24": [4.42, 8.3, 1.84], "O25": [9.03, 2.48, 4.87], "O26": [7.28, 6.44, 2.33], "O27": [1.85, 5.67, 0.85], "O28": [8.64, 0.37, 6.73], "O29": [8.76, 5.89, 5.44], "O30": [1.59, 9.46, 4.12], "O31": [7.3, 7.07, 8.02], "O32": [1.84, 4.18, 7.26], "O33": [-0.1, 4.56, 2.58], "O34": [3.35, 9.39, 9.82], "O35": [4.6, 3.74, 5.22], "O36": [5.9, 10.43, 0.28], "O37": [7.5, 9.87, 8.48], "O38": [0.56, 0.66, 5.73], "O39": [7.86, 1.96, 8.69], "O40": [0.34, 3.85, 5.24], "O41": [8.67, 10.65, 4.12], "O42": [4.57, 6.05, 3.49], "O43": [3.37, 0.95, -0.08], "O44": [6.15, 1.55, 5.48], "O45": [7.76, 4.23, 10.83], "O46": [3.23, 2.04, 6.56], "O47": [9.56, 6.17, 0.76], "O48": [4.72, 6.81, 10.28], "O49": [3.39, 5.73, 6.22], "O50": [5.83, 9.82, 3.61], "O51": [10.38, 10.58, 8.75], "O52": [10.85, 1.46, 3.15], "O53": [6.22, 6.38, 5.51], "O54": [2.86, 2.98, 1.46], "O55": [1.32, 1.43, 8.67], "O56": [3.83, 11.28, 2.9], "O57": [-0.14, 3.57, 10.28], "O58": [8.04, 7.96, 3.96], "O59": [2.02, 7.59, 2.29], "O60": [8.65, 0.41, 0.11], "O61": [5.28, 2.63, 3.27], "O62": [5.44, 5.22, 8.05], "O63": [10.5, 7.3, 3.24], "O64": [6.11, 9.84, 6.15], "O65": [4.06, 8.25, 5.14], "O66": [10.73, 9.19, 6.3], "O67": [0.7, 6.62, 6.08], "O68": [2.1, 5.26, 3.86], "O69": [5.67, 2.58, 10.62], "O70": [5.45, 2.52, 7.94], "O71": [8.13, 8.13, -0.07], "O72": [1.08, 8.46, 9.91], "O73": [8.28, 4.87, 8.16], "O74": [7.13, 3.94, 6.31], "O75": [0.46, 0.96, 0.63], "O76": [10.11, 9.51, 1.95], "O77": [4.85, 10.79, 8.02], "O78": [7.09, 1.13, 2.26], "O79": [2.7, 6.63, 8.82], "O80": [5.02, 4.55, 1.55], "O81": [10.09, 2.78, 7.62], "O82": [0.17, 5.92, 8.7], "O83": [8.25, 8.75, 6.21], "O84": [7.69, 9.65, 1.75], "O85": [3.33, 3.76, 9.31], "O86": [1.99, 10.05, 1.59], "O87": [2.6, 2.41, 3.89], "O88": [2.4, 9.23, 7.21], "O89": [7.17, 4.32, 3.7], "O90": [9.74, 8.08, 8.17], "Zr91": [3.94, 3.85, 7.23], "Zr92": [2.01, 1.23, 2.18], "Zr93": [6.78, 3.53, 9.09], "Zr94": [1.47, 4.69, 9.6], "Zr95": [6.59, 0.8, 7.35], "Zr96": [9.14, 0.49, 2.08], "Zr97": [9.2, 3.98, 6.33], "Zr98": [3.71, 4.08, 3.12], "Zr99": [3.67, 9.29, 3.45], "Zr100": [9.92, 1.6, 9.38], "Zr101": [9.8, 7.68, 5.22], "Zr102": [2.82, 7.72, 0.36], "Zr103": [1.26, 2.2, 6.86], "Zr104": [5.43, 6.49, 1.69], "Zr105": [4.16, 1.43, 4.74], "Zr106": [1.51, 10.52, 9.91], "Zr107": [8.81, 7.86, 1.89], "Zr108": [6.8, 3.1, 1.9], "Zr109": [1.06, 7.73, 7.9], "Ce110": [8.96, 6.59, 9.25]}}, "gap_in_hse06_ev": 5.54, "gap_in_r2scan_ev": 4.32, "levels": [{"charges": "+1/0", "above_valence_edge_in_hse06_ev": 0.96, "below_conduction_edge_in_hse06_ev": 4.58, "above_valence_edge_in_r2scan_ev": 0.14, "notes_on_hse06": ["Here a carrier lies mainly on the film's atoms beyond the defect's first neighbours at charge +1, in a trap that the film has anyway or that the defect made."]}, {"charges": "0/−1", "above_valence_edge_in_hse06_ev": 3.0, "below_conduction_edge_in_hse06_ev": 2.54, "above_valence_edge_in_r2scan_ev": 2.69}], "vertical_levels": [{"from_charge": "0", "to_charge": "−1", "above_valence_edge_in_hse06_ev": 4.21, "below_conduction_edge_in_hse06_ev": 1.33}, {"from_charge": "−1", "to_charge": "0", "above_valence_edge_in_hse06_ev": 1.84, "below_conduction_edge_in_hse06_ev": 3.71}], "states_in_hse06": [{"charge": "+1", "unpaired_electrons": 1, "carriers": "some trapped elsewhere in the film", "lowest_of_the_charges_tried_at_fermi_levels": "below 0.96 eV", "formation_energy_in_r2scan_ev": 0.69, "correction_included_in_hse06_ev": 0.19, "bonds_of_the_added_Ce": "O at 2.16, O at 2.17, O at 2.19, O at 2.21, O at 2.23, O at 2.28, O at 2.92 Å", "atoms_with_most_spin": [{"atom": "O51", "spin": 0.52, "from_the_added_atom_angstrom": 4.4, "bonds": "Al at 1.94, Zr at 2.14, Zr at 2.21 Å"}, {"atom": "O55", "spin": 0.47, "from_the_added_atom_angstrom": 6.1, "bonds": "Zr at 2.13, Zr at 2.19, Zr at 2.23 Å"}], "other_minima": [{"uncorrected_energy_over_this_in_hse06_ev": 0.73, "unpaired_electrons": 1}, {"uncorrected_energy_over_this_in_hse06_ev": 0.96, "unpaired_electrons": 1, "carriers": "on or beside the defect"}], "unpaired_electrons_tried_in_either_method": [1], "starts": {"HSE06": 3, "r²SCAN": 12}, "largest_force_ev_per_angstrom": 0.056, "relaxed_positions_of_atoms_that_moved_over_0.15_angstrom": {"O47": [9.64, 6.2, 0.96], "O55": [1.22, 1.2, 8.53], "O59": [1.88, 7.58, 2.18], "Zr103": [1.21, 2.26, 6.68]}}, {"charge": "0", "unpaired_electrons": 0, "lowest_of_the_charges_tried_at_fermi_levels": "above 0.96 eV and below 3.00 eV", "formation_energy_in_r2scan_ev": 0.83, "bonds_of_the_added_Ce": "O at 2.12, O at 2.15, O at 2.27, O at 2.27, O at 2.36, O at 2.38, O at 2.84 Å", "unpaired_electrons_tried_in_either_method": [0], "starts": {"HSE06": 1, "r²SCAN": 10}, "largest_force_ev_per_angstrom": 0.042, "relaxed_positions_of_atoms_that_moved_over_0.15_angstrom": {"Al4": [0.27, 2.92, 3.86], "Al12": [4.65, 6.75, 8.66], "Al14": [9.57, 4.16, 1.17], "Al15": [3.99, 2.54, -0.02], "Al16": [0.75, 5.93, 2.52], "Al17": [9.61, 0.57, 5.31], "Al18": [6.14, 3.34, 4.79], "Al20": [0.99, 9.11, 2.52], "O23": [8.81, 2.64, 1.74], "O24": [4.08, 8.16, 2.01], "O25": [9.38, 2.35, 4.82], "O27": [2.16, 5.5, 1.0], "O29": [8.64, 5.84, 5.61], "O32": [1.89, 4.26, 7.42], "O33": [0.01, 4.21, 2.63], "O35": [4.45, 3.81, 5.21], "O38": [0.75, 0.85, 5.67], "O40": [0.48, 3.92, 5.4], "O41": [8.52, 10.75, 4.12], "O44": [5.95, 1.6, 5.41], "O45": [7.77, 4.38, 10.78], "O47": [9.82, 6.04, 1.1], "O48": [4.89, 7.02, 10.35], "O52": [10.89, 1.32, 3.0], "O54": [2.87, 2.92, 1.3], "O56": [3.71, 11.38, 2.96], "O59": [1.39, 7.55, 1.94], "O61": [5.09, 2.78, 3.21], "O63": [10.25, 7.0, 3.52], "O66": [10.46, 9.62, 5.86], "O68": [2.01, 5.4, 3.82], "O71": [8.4, 8.13, 0.03], "O75": [0.53, 0.89, 0.51], "O76": [10.07, 9.55, 2.22], "O79": [2.86, 6.6, 8.95], "O82": [0.38, 5.92, 8.89], "O87": [2.27, 2.6, 3.75], "O90": [9.93, 8.01, 7.8], "Zr92": [2.0, 1.21, 1.99], "Zr94": [1.62, 4.59, 9.76], "Zr96": [9.03, 0.56, 2.17], "Zr97": [9.13, 3.82, 6.2], "Zr98": [3.51, 4.24, 2.89], "Zr99": [3.78, 9.41, 3.57], "Zr101": [9.73, 7.68, 5.43], "Zr103": [1.24, 2.33, 6.98], "Zr105": [3.97, 1.63, 4.71], "Zr106": [1.53, 10.51, 9.75], "Zr107": [8.9, 7.85, 2.09], "Zr109": [1.28, 7.59, 7.94], "Ce110": [9.04, 6.48, 9.35]}}, {"charge": "−1", "unpaired_electrons": 1, "carriers": "on or beside the defect", "lowest_of_the_charges_tried_at_fermi_levels": "above 3.00 eV", "formation_energy_in_r2scan_ev": 3.52, "correction_included_in_hse06_ev": 0.04, "bonds_of_the_added_Ce": "O at 2.22, O at 2.27, O at 2.36, O at 2.38, O at 2.49, O at 2.50, O at 2.81 Å", "atoms_with_most_spin": [{"atom": "Ce110", "spin": 0.99}], "unpaired_electrons_tried_in_either_method": [1], "starts": {"HSE06": 1, "r²SCAN": 8}, "largest_force_ev_per_angstrom": 0.04, "relaxed_positions_of_atoms_that_moved_over_0.15_angstrom": {"Al4": [0.28, 2.88, 3.89], "Al12": [4.73, 6.76, 8.65], "Al14": [9.59, 4.14, 1.21], "Al15": [3.99, 2.5, -0.03], "Al16": [0.68, 5.93, 2.55], "Al17": [9.62, 0.53, 5.32], "Al18": [6.12, 3.33, 4.74], "Al20": [0.98, 9.07, 2.53], "O23": [8.8, 2.62, 1.76], "O24": [4.08, 8.14, 2.0], "O25": [9.39, 2.32, 4.83], "O27": [2.27, 5.45, 1.03], "O29": [8.65, 5.81, 5.58], "O30": [1.73, 9.38, 4.06], "O32": [1.91, 4.24, 7.42], "O33": [0.03, 4.16, 2.67], "O35": [4.45, 3.79, 5.22], "O38": [0.77, 0.86, 5.66], "O40": [0.48, 3.9, 5.42], "O41": [8.5, 10.75, 4.14], "O44": [5.93, 1.58, 5.37], "O47": [9.85, 6.0, 1.24], "O48": [4.98, 7.05, 10.34], "O52": [10.9, 1.28, 3.0], "O54": [2.83, 2.89, 1.25], "O56": [3.72, 11.38, 2.94], "O59": [1.38, 7.51, 1.91], "O61": [5.05, 2.81, 3.18], "O63": [10.28, 7.07, 3.57], "O66": [10.44, 9.66, 5.8], "O68": [1.98, 5.4, 3.82], "O71": [8.38, 8.17, 0.12], "O73": [8.22, 4.68, 8.02], "O74": [7.08, 3.83, 6.14], "O75": [0.54, 0.85, 0.5], "O76": [10.08, 9.56, 2.23], "O78": [6.92, 1.18, 2.33], "O79": [2.94, 6.6, 8.97], "O80": [5.03, 4.63, 1.42], "O82": [0.51, 5.9, 8.93], "O87": [2.27, 2.6, 3.72], "O88": [2.27, 9.27, 7.13], "O90": [9.99, 8.04, 7.74], "Zr92": [1.98, 1.17, 1.98], "Zr94": [1.65, 4.55, 9.79], "Zr96": [9.01, 0.55, 2.19], "Zr97": [9.11, 3.79, 6.2], "Zr98": [3.44, 4.26, 2.8], "Zr99": [3.77, 9.4, 3.55], "Zr101": [9.73, 7.68, 5.47], "Zr103": [1.24, 2.32, 6.99], "Zr105": [3.96, 1.64, 4.7], "Zr106": [1.54, 10.48, 9.74], "Zr107": [8.88, 7.88, 2.11], "Zr109": [1.31, 7.53, 7.94], "Ce110": [9.03, 6.43, 9.39]}}]}